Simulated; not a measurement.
{"formula": "U4Ni11Ga20", "space_group": "C2/m", "property": "magnetic ground state among collinear orders", "method": {"name": "r²SCAN", "program": "dft", "known_error": "On compounds of Ce, Yb and the actinides in our tests, it told rightly whether a magnet has a net moment or is an antiferromagnet in 29 of 41, and gave moments to 30 of 43 that have no magnetic order. Its competing phases and elements may have used any of our builds. Put on one zero, their energies agreed within 0.13 meV per atom in nine of ten, but about one magnetic run in fifty ended in another state."}, "notes": ["The moments are spins alone, and a site's is that within a sphere whose radius is about 0.4 of its atom's shortest bond.", "A label such as U1 counts that element's sites, in the structure's order.", "The values with spin–orbit coupling rest on a further run, with no atom moved and the spins started along c. All the others leave it out. A small change in an actinide's spin doesn't show that the coupling matters little.", "A partly filled 5f shell has several states in r²SCAN, and a calculation can end in one that is up to 0.1 eV per atom above the lowest, with another gap and another ranking of the magnetic orders. In our tests, r²SCAN's volumes for metals with moments on uranium ran from 4% too small to 7% too large.", "The moments on uranium are the spins alone, without the orbital moment, which opposes the spin and is usually as large or larger. The real moments on uranium, and their order, may be quite different, and in many such metals they vanish.", "The fillings of the 5f orbitals in these states weren't compared, so some of the difference between them may not be a coupling of the spins.", "Plain r²SCAN's moments in the antiferromagnetic metals that we tested were about right where the measured ones are large, but 1 to 2 μB too high where those are about 2 μB or less. Plain r²SCAN also gives moments, small or large, to many metals that have no magnetic order.", "DFT can miss strong correlation in the 5f bands of uranium, so the real states at the Fermi level may be quite different."], "caution": "Some of these results are doubtful; see the notes after them.", "structure": {"cell": {"a": 20.748, "b": 4.098, "c": 15.174, "beta": 124.75}, "sites": [["U", "4i", 0.2764, 0, 0.6792], ["U", "4i", 0.3836, 0, 0.1676], ["Ni", "2a", 0, 0, 0], ["Ni", "4i", 0.0051, 0, 0.6913], ["Ni", "4i", 0.1547, 0, 0.3856], ["Ni", "4i", 0.2553, 0, 0.8866], ["Ni", "4i", 0.3705, 0, 0.3984], ["Ni", "4i", 0.4763, 0, 0.8893], ["Ga", "4i", 0.0417, 0, 0.8814], ["Ga", "4i", 0.1008, 0, 0.4947], ["Ga", "4i", 0.1074, 0, 0.1887], ["Ga", "4i", 0.1284, 0, 0.6945], ["Ga", "4i", 0.2038, 0, 0.0032], ["Ga", "4i", 0.2516, 0, 0.2065], ["Ga", "4i", 0.3033, 0, 0.498], ["Ga", "4i", 0.3906, 0, 0.9496], ["Ga", "4i", 0.4357, 0, 0.7049], ["Ga", "4i", 0.4952, 0, 0.4108]], "relaxed_in": "r²SCAN", "starting_structure": "a measured one from the Crystallography Open Database"}, "values": {"magnetic_order": "antiferromagnetic", "kind_of_order_is_decided_in_this_method": true, "net_moment_μB_per_formula_unit": 0.0, "site_moments_μB": {"U1": [2.22, -2.22], "U2": [2.17, -2.17], "Ni6": [0.1, -0.1]}, "with_spin_orbit": {"sizes_of_spin_moments_μB": {"U": 2.0}}, "without_it_on_the_same_k_points": {"sizes_of_spin_moments_μB": {"U": 2.2}}, "list_of_orders": [{"order": "the ground state's order (spins opposed in all of the U1–U1 pairs at 4.10 Å, half at 5.33 Å, half of the U2–U2 pairs at 5.37 Å, none of the U1–U2 pairs at 6.04 Å and all at 6.43 Å)", "energy_meV_per_magnetic_atom": -40}, {"order": "spins opposed in all of the U1–U1 pairs at 4.10 Å, half at 5.33 Å, half of the U2–U2 pairs at 5.37 Å, all of the U1–U2 pairs at 6.04 Å and none at 6.43 Å", "energy_meV_per_magnetic_atom": -39}, {"order": "spins opposed in all of the U1–U1 pairs at 4.10 Å, half at 5.33 Å, half of the U2–U2 pairs at 5.37 Å, all of the U1–U2 pairs at 6.04 Å and all at 6.43 Å", "energy_meV_per_magnetic_atom": -38}, {"order": "parallel spins", "energy_meV_per_magnetic_atom": 0}]}, "ground_state": {"method": "r²SCAN", "program": "dft", "energy_above_hull_meV_per_atom": 2}, "notes_on_the_results": {"notes": ["By their coarse meshes of k-points, the list's energies can be several meV off.", "Spins are opposed in all of the U1–U1 pairs at 4.10 Å and in all of the U2–U2 pairs at 4.10 Å.", "This is the lowest state found from 23 collinear starts. The list's distances and energies, per U, are from rougher runs with fewer k-points, on the structure relaxed from parallel spins. With the two compared states relaxed and with the full k-points, this state lies 42 meV per U below parallel spins. The list leaves out further states, from −37 up."]}}